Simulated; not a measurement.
{"formula": "Ba2Mg12Si7", "space_group": "P-3", "property": "band gap", "method": {"name": "HSE06, without phonons or spin–orbit coupling, but for the values that name the coupling", "program": "dft"}, "values": {"band_gap_eV": 0.45, "gap_type": "indirect", "valence_top_at": "Γ", "conduction_bottom_at": "L", "least_direct_gap_eV": 0.62, "least_direct_gap_at": "M", "band_gap_with_spin_orbit_eV": 0.44}, "structure": {"cell": {"a": 11.033, "c": 4.412}, "sites": [["Ba", "2d", "1/3", "2/3", 0.2426], ["Mg", "6g", 0.0509, 0.4291, 0.7481], ["Mg", "6g", 0.1111, 0.2542, 0.2402], ["Si", "1a", 0, 0, 0], ["Si", "6g", 0.1123, 0.7038, 0.7446]], "relaxed_in": "r²SCAN", "starting_structure": "a calculated one from the Alexandria database"}, "ground_state": {"method": "r²SCAN", "program": "dft", "energy_above_hull_meV_per_atom": 15, "band_gap_eV": 0.35, "magnetic_order": "none"}, "notes_on_the_results": {"notes": ["The gap with spin–orbit coupling is HSE06's, less the 0.01 eV that the coupling takes from the gap in r²SCAN on this structure.", "The remaining notes are on the crystal's structure and ground state.", "Another structure of this formula, one built by analogy with a form of Ba₂Mg₁₂Pt₇, in space group P-6, lies 10 meV per atom below the crystal."], "on_the_method": {"known_error": "In our tests on 27 semiconductors to which it gave under 1 eV, HSE06 missed the measured gap by 0.2 eV on average."}}, "run_times": {"this_property": ["HSE06 single point with band energies (21 atoms, 36 k-points, bands at 4 k-points): 42 s on 16 vCPUs (AMD EPYC).", "r²SCAN+SOC single point with band energies (21 atoms, 36 k-points, with a search for the band edges over many further k-points): 32 s on 16 vCPUs (AMD EPYC).", "Together these used 20 vCPU-minutes.", "Of these, the runs added for a study of the band edges with spin–orbit coupling (methods run: r²SCAN+SOC) used 8.5 vCPU-minutes.", "A calculation may also rest on runs that weren't added for it."]}}